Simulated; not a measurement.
{"formula": "C26H18N6PtS4", "space_group": "P-1", "property": "orbital make-up of the electronic states", "method": {"name": "r²SCAN+rVV10, with Löwdin's projections of the states", "program": "our DFT code", "known_error": "In our tests on 61 crystals, our DFT code and VASP agreed within 0.05 eV on a centre and 1 point on a share nine times in ten, but another choice of orbitals often changes a share by 10 to 60% of itself, and typically moves a centre by 0.1 eV, or by 0.3 for an early metal's d and 0.7 for a metal's p."}, "notes": ["Our DFT code projects the states on free atoms' orbitals, made orthogonal by Löwdin's method, and our own script averages over energy, so counts and shares are approximate.", "A shell's centre is the mean energy of the middle 80% of its filled states, over all its element's atoms, and its marks are the means around their 10% and 90% points. Its count includes its share of the bonds, so a formally empty shell has one too.", "Energies are from the valence-band top, and states are counted down to −12 eV. A shell may have gaps between its marks, so its centre is a mean and needn't be a level. Weight in a distant band can pull a mark far out, and the centre too.", "The shares of the highest filled and the lowest empty state are means over any states that are degenerate with them. Those within 0.3 eV can differ, since a flatter band nearby can outweigh that state.", "The rest of the states lies in shells that aren't named, such as most elements' outer s, or in no orbital, as between the atoms. Most metals' empty p shells aren't projected on, so their neighbours' counts and shares take in part of that weight.", "These states are calculated without spin–orbit coupling, which would split Pt 5d."], "caution": "Some of these results are doubtful; see the notes after them.", "values": {"filled_shells": {"Pt 5d": {"electrons_per_atom": 8.6, "centre_eV": -3.16, "lower_mark_eV": -5.9, "upper_mark_eV": -1.3}, "C 2p": {"electrons_per_atom": 2.5, "centre_eV": -6.27, "lower_mark_eV": -9.9, "upper_mark_eV": -3.0}, "N 2p": {"electrons_per_atom": 3.2, "centre_eV": -5.29, "lower_mark_eV": -8.5, "upper_mark_eV": -3.4}, "H 1s": {"electrons_per_atom": 0.6, "centre_eV": -7.29, "lower_mark_eV": -10.1, "upper_mark_eV": -5.0}, "S 3p": {"electrons_per_atom": 4.2, "centre_eV": -3.68, "lower_mark_eV": -7.0, "upper_mark_eV": -1.0}}, "shares_within_0.3_eV_of_the_valence_band_top_percent": {"S 3p": 58, "Pt 5d": 21, "C 2p": 13, "N 2p": 5, "the rest": 2}, "shares_within_0.3_eV_of_the_conduction_band_bottom_percent": {"C 2p": 69, "N 2p": 21, "S 3p": 4, "H 1s": 1, "Pt 5d": 1, "the rest": 4}, "shares_of_the_highest_filled_state_percent": {"S 3p": 60, "Pt 5d": 21, "C 2p": 12, "N 2p": 5, "the rest": 2}, "shares_of_the_lowest_empty_state_percent": {"C 2p": 66, "N 2p": 21, "S 3p": 5, "Pt 5d": 2, "H 1s": 2, "the rest": 5}}, "structure": {"cell": {"a": 8.086, "b": 8.745, "c": 9.456, "alpha": 70.75, "beta": 82.21, "gamma": 84.77}, "sites": [["Pt", "1a", 0, 0, 0], ["C", "2i", 0.0357, 0.7436, 0.6554], ["C", "2i", 0.046, 0.8532, 0.734], ["C", "2i", 0.15, 0.9813, 0.6803], ["C", "2i", 0.2434, 1.0144, 0.5371], ["C", "2i", 0.2391, 0.5864, 0.0898], ["C", "2i", 0.2516, 0.6799, 0.3059], ["C", "2i", 0.2907, 0.588, 0.9439], ["C", "2i", 0.382, 0.4187, 0.4619], ["C", "2i", 0.3788, 0.5875, 0.4087], ["C", "2i", 0.4104, 0.6939, 0.8565], ["C", "2i", 0.4267, 0.7852, 0.066], ["C", "2i", 0.4792, 0.7939, 0.9192], ["C", "2i", 0.503, 0.3316, 0.5522], ["N", "2i", 0.0226, 0.6449, 0.6007], ["N", "2i", 0.3078, 0.6832, 0.1482], ["N", "2i", 0.3204, 0.0452, 0.4192], ["H", "2i", 0.1316, 0.6237, 0.3387], ["H", "2i", 0.1439, 0.5094, 0.1633], ["H", "2i", 0.2334, 0.5081, 0.9004], ["H", "2i", 0.2331, 0.8058, 0.3037], ["H", "2i", 0.2882, 0.3554, 0.4343], ["H", "2i", 0.4511, 0.6997, 0.741], ["H", "2i", 0.4249, 0.1248, 0.1461], ["H", "2i", 0.4772, 0.8561, 0.1233], ["H", "2i", 0.5061, 0.2001, 0.5915], ["S", "2i", 0.074, 0.1913, 0.0927], ["S", "2i", 0.1724, 0.1085, 0.7824]], "relaxed_in": "r²SCAN+rVV10", "starting_structure": "a measured one from the Crystallography Open Database"}, "ground_state": {"method": "r²SCAN+rVV10", "program": "our DFT code", "energy_above_hull_meV_per_atom": 276, "magnetic_order": "none"}, "notes_on_the_results": {"notes": ["What a shell has below the lowest energy that is counted, as in the 2s bands of N, O and F, is left out, so its count can be short. That limit may run through a band here, so the marks and centres of H 1s may depend on it.", "The remaining notes are on the crystal's structure and ground state.", "Its volume ends 6% smaller than in the measured structure from which it began. The calculation leaves out thermal and zero-point expansion.", "In our tests on crystals of molecules, so narrow a gap in r²SCAN+rVV10 was typically 25 to 40% narrower than HSE06's."]}, "run_times": {"this_property": ["Our DFT code, r²SCAN+rVV10 single point with density of states (55 atoms, 3×3×3 k-mesh, 7×7×7 k-mesh for the density of states): 1.9 min on 16 vCPUs (AMD EPYC)."]}}